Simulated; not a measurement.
{"material": "amorphous Ga₁₇Sb₁₅Te₆₂Se₆", "nominal_atomic_percent": {"Ga": 17.0, "Sb": 15.0, "Se": 6.0, "Te": 62.0}, "how_its_cells_were_made": "A learned potential (a NEP) cooled 6 melts of about 100 atoms (starting temperature 1200 K) at 0.7 K/ps, under 0.3 GPa, and another, PET-MAD, annealed them. VASP, in r²SCAN+rVV10 without spin, then relaxed each glass's atoms and volume at 0 K. The melts were cooled under a load, which was chosen to bring six trial glasses near their measured densities. So fast a quench leaves more disorder than a real glass has, and the composition may really crystallise or unmix.", "cell": "Number 4 of 6. One cell's values scatter about the glass's.", "atoms_in_the_cell": {"Ga": 17, "Sb": 15, "Se": 6, "Te": 62}, "structure": {"method": "A learned potential's quench, last relaxed in r²SCAN+rVV10 by our DFT code.", "cubic_cell_side_angstrom": 15.076, "positions_angstrom": {"Ga": [[10.18, 10.49, 2.69], [5.73, 3.83, 14.63], [14.25, 10.56, 14.19], [6.69, 9.79, 11.3], [12.95, 12.42, 6.97], [4.9, 12.08, 1.75], [14.09, 1.06, 7.7], [11.98, 4.58, 8.68], [8.52, 4.48, 7.07], [8.77, 12.28, 9.86], [10.85, 9.71, 5.68], [2.74, 2.9, 12.84], [4.54, 6.43, 12.22], [0.96, 4.54, 7.82], [4.66, 13.59, 5.05], [10.9, 0.17, 8.88], [1.56, 10.9, 11.72]], "Sb": [[10.89, 4.04, 2.12], [8.24, 12.4, 13.57], [10.46, 9.3, 11.72], [11.08, 0.39, 14.72], [3.08, 7.51, 5.9], [14.52, 7.95, 7.71], [2.53, 5.74, 0.19], [1.99, 13.27, 8.41], [14.51, 6.15, 3.05], [6.11, 9.75, 4.75], [7.12, 4.7, 3.35], [7.24, 15.04, 1.71], [6.16, 1.72, 5.9], [13.36, 12.43, 3.04], [14.46, 3.0, 0.38]], "Se": [[2.48, 5.19, 12.08], [9.13, 13.85, 8.11], [3.52, 2.96, 0.09], [6.89, 14.52, 4.87], [7.29, 12.37, 1.62], [4.17, 11.44, 3.98]], "Te": [[9.9, 3.61, 10.58], [10.99, 12.09, 0.74], [8.42, 9.68, 9.3], [0.73, 9.03, 5.36], [0.14, 12.53, 5.46], [8.8, 8.31, 2.4], [10.5, 12.58, 11.83], [14.09, 6.22, 0.26], [6.47, 12.52, 11.24], [2.11, 5.19, 3.02], [11.04, 1.19, 11.29], [8.15, 2.49, 8.7], [11.73, 2.2, 7.3], [9.17, 3.32, 4.76], [0.48, 11.83, 0.98], [13.33, 13.99, 9.03], [2.96, 3.86, 6.23], [11.3, 6.76, 1.35], [8.11, 9.06, 13.4], [6.58, 3.01, 12.23], [0.51, 2.45, 9.27], [5.3, 6.41, 14.84], [2.28, 8.77, 0.64], [7.91, 3.35, 0.91], [2.95, 0.02, 3.77], [6.54, 5.45, 10.89], [13.68, 9.28, 10.96], [10.18, 0.1, 2.27], [1.75, 10.6, 9.11], [10.11, 6.33, 8.02], [3.1, 12.6, 12.95], [4.36, 1.39, 11.42], [8.12, 0.24, 13.97], [13.75, 0.28, 1.26], [5.11, 2.75, 3.5], [1.78, 6.83, 8.88], [14.46, 0.19, 5.23], [13.38, 3.52, 3.37], [4.47, 10.29, 14.93], [0.72, 8.7, 13.06], [14.14, 11.92, 11.95], [4.74, 13.39, 7.69], [3.57, 1.18, 7.08], [11.92, 10.28, 7.93], [3.99, 14.46, 1.24], [13.86, 5.38, 6.57], [6.43, 5.99, 6.66], [0.4, 14.27, 14.39], [11.04, 6.44, 12.2], [9.32, 11.76, 4.89], [0.25, 1.96, 12.88], [13.29, 5.73, 10.75], [9.68, 7.42, 5.23], [12.61, 9.7, 3.57], [4.64, 7.77, 3.46], [11.82, 9.65, 14.56], [4.78, 9.38, 7.17], [2.02, 14.45, 11.01], [11.44, 13.65, 5.18], [4.32, 8.76, 11.15], [11.79, 3.23, 14.45], [4.74, 4.67, 8.39]]}}, "density": {"method": "The volume that VASP's r²SCAN+rVV10 gave after the learned potential's quench.", "known_error": "It was about 4% under the measured density in 32 chalcogenide glasses and films.", "g_per_cm3": 5.52}, "thermal_conductivity": {"method": "Calculated by the harmonic theory of Allen and Feldman, in r²SCAN+rVV10 without spin, by our plane-wave PAW DFT code. That relaxed the cell's atoms again at its volume, to 0.003 eV/Å, and found its force constants by perturbation theory, at 420 eV and Γ. They were interpolated to 4×4×4 wavevectors, with the long-ranged forces of the Born charges. A mode's diffusivity sums its couplings to the others by the heat flux, and we gave that sum's delta function a Gaussian's standard deviation of 0.3 meV, which is four spacings of the lower half of the modes. The modes have Bose–Einstein statistics, and the structure is frozen at every temperature. Anharmonicity, the long free paths of sound waves, any electrons' heat and a film's interfaces are left out.", "known_error": "It usually reads low, and it failed its check on changes. For about 35 chalcogenide glasses and films at room temperature, it gave a median of about 0.75 of the measured value, and 0.6 to 1.15 for eight in ten. Most bulk selenides read about 0.7, as did Ge₂Sb₂Te₅, the best-measured film, while one laboratory's films and two Te-rich glasses mostly read high. It followed the changes among bulk Ge–Ga–Se glasses, but among like tellurides it did worse than assuming none. Other temperatures are unchecked, and many such glasses soften or crystallise below 600 K.", "at_300_k_w_per_m_k": 0.133, "along_x_y_and_z_at_300_k_w_per_m_k": [0.125, 0.147, 0.126], "by_temperature_w_per_m_k": {"100 K": 0.125, "150 K": 0.129, "200 K": 0.131, "250 K": 0.132, "300 K": 0.133, "400 K": 0.133, "500 K": 0.133, "600 K": 0.134}}, "dielectric_response": {"method": "Perturbation theory in r²SCAN+rVV10 by our DFT code, on one shifted k-point, with the ions' part from the harmonic modes at Γ. One soft mode can dominate that part in a cell.", "known_error": "These weren't checked against measurements, and defect levels in a quenched cell's gap can inflate them. In 99 chalcogenide cells the electronic constant was a median 6% above that of a method in VASP, and the static one 9%. In this cell, the program warned that the k-points may be too few for this response.", "electronic_dielectric_constant": 13.5, "static_dielectric_constant": 31.9, "mean_born_charges_e": {"Ga": 2.43, "Sb": 3.11, "Se": -2.36, "Te": -1.19}}, "run_times": ["r²SCAN+rVV10 relaxation, perturbation theory with a field and Allen–Feldman sums in our DFT code (100 atoms): 5,407 s on 16 vCPUs (AMD EPYC)."]}